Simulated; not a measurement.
{"formula": "ZrTaCo2", "space_group": "Amm2", "property": "magnetic ordering temperature, exchange couplings and magnons", "method": {"name": "r²SCAN linear response, with a classical Monte Carlo", "program": "The DFT code and UppASD 6.0.2"}, "notes": ["The spins are turned slightly, with all the electrons free to relax, and the energy is mapped on E = −Σ J e·e over pairs of unit vectors, so a positive J favours parallel spins.", "The model leaves out anisotropy, which can hold a collinear order against a small gain.", "The Curie–Weiss temperature is much rougher than an ordering temperature, and can have the wrong sign where couplings compete.", "A coupling's neighbours are the number of such pairs that an atom of its first site has, on average.", "An element's sites are numbered as they come in the structure.", "The values leave out spin–orbit coupling.", "The remaining notes are on the crystal's structure and ground state.", "r²SCAN puts the magnetic metals Cr, Fe and Co too low in energy beside many of their compounds, so one that has been made can seem unstable, most of all where that element is among its competing phases.", "r²SCAN can give a metal moments that are too large, or that the real one lacks, and can choose the wrong order."], "caution": "Some of these results are doubtful; see the notes after them.", "values": {"curie_temperature_K": null, "mean_field_temperature_K": null, "curie_weiss_temperature_K": -119, "model_keeps_the_order": false, "magnon_bandwidth_meV": null, "mean_spins_with_what_they_induce_μB": {"Co1": 0.79, "Co2": 0.47}, "chief_couplings": [{"pair": "Co1–Co2", "distance_Å": 2.65, "neighbours": 2, "spins": "opposed", "J_meV": -6.1}, {"pair": "Co1–Co2", "distance_Å": 4.05, "neighbours": 4, "spins": "opposed", "J_meV": -7.1}, {"pair": "Co1–Co2", "distance_Å": 4.05, "neighbours": 4, "spins": "opposed", "J_meV": -3.9}, {"pair": "Co1–Co1", "distance_Å": 3.07, "neighbours": 2, "spins": "parallel", "J_meV": 14.9}, {"pair": "Co1–Co1", "distance_Å": 4.05, "neighbours": 2, "spins": "parallel", "J_meV": 1.2}, {"pair": "Co1–Co1", "distance_Å": 5.09, "neighbours": 4, "spins": "parallel", "J_meV": -3.0}, {"pair": "Co1–Co1", "distance_Å": 5.09, "neighbours": 4, "spins": "parallel", "J_meV": -0.9}, {"pair": "Co2–Co2", "distance_Å": 3.07, "neighbours": 2, "spins": "parallel", "J_meV": 18.7}, {"pair": "Co2–Co2", "distance_Å": 4.05, "neighbours": 2, "spins": "parallel", "J_meV": 0.7}, {"pair": "Co2–Co2", "distance_Å": 5.09, "neighbours": 8, "spins": "parallel", "J_meV": -2.4}, {"pair": "Co2–Co2", "distance_Å": 6.14, "neighbours": 2, "spins": "parallel", "J_meV": 6.9}]}, "structure": {"cell": {"a": 4.054, "b": 3.069, "c": 9.709}, "sites": [["Zr", "2a", 0, 0, 0], ["Ta", "2b", 0.5, 0, 0.2797], ["Co", "2a", 0, 0, 0.733], ["Co", "2b", 0.5, 0, 0.557]], "relaxed_in": "r²SCAN", "starting_structure": "a calculated one from the Alexandria database"}, "ground_state": {"method": "r²SCAN", "program": "dft", "energy_above_hull_meV_per_atom": 101, "magnetic_order": "ferrimagnetic"}, "notes_on_the_results": {"notes": ["In this calculation it is a metal. The moment on Ta (0.17 μB) counts as induced, and not as a spin. Induced moments are by Hirshfeld's partitioning. The spins of Co1 are given the atoms' own moments, by Hirshfeld's partitioning, since the DFT code's figure for the moment that turns with each is much smaller, or of the other sign. The magnons depend on that choice, and are rough.", "All of one atom's couplings add up to: Co1 +88.0, Co2 +88.6 meV. In such a sum each counts as positive where it favours this order. The model fades them out between 12 and 24 Å, and each sum is of the faded ones, though the chief couplings are given whole. In the model, parallel spins lie 63 meV per spin above this order, with the structure held.", "Cooled in UppASD, the model ends in a spiral or canted state, 2.2 meV per spin below this order. That gain is 4.8% of the cooled state's energy. In that state the Co1–Co2 pairs at 4.05 Å that are opposed in this order have a mean cosine of −0.70, and the Co2–Co2 pairs at 5.09 Å that are parallel in this order have a mean cosine of +0.50.", "In a classical Monte Carlo (UppASD) the cooled state orders at 264 K, against 360 K in mean field. Since that state isn't the collinear order that was calculated, neither of its temperatures is given as a value. Couplings from small turns may not hold so far from the calculated order, so they suggest only that turning some spins would lower it. Moments this small change their size as they turn, which the model leaves out, so the temperatures may be wrong by a factor of two or more. In a ferrimagnet the Curie–Weiss temperature describes only the susceptibility far above the transition, and says little about the transition itself.", "The response is on a k-mesh of 1,944 points, with a smearing of 0.1 eV.", "A metal's distant couplings converge slowly. In our test on 142 metals of up to 16 atoms, by the force theorem, a k-mesh 1.5 times as fine, with the couplings faded out by 36 Å, changed the mean-field temperature by a median 1%. It changed those stiffnesses and magnon speeds that we would give as values by a median 3%, and one in ten by over 14%, and it reversed the order's stability against small turns in 9 of the metals.", "The remaining notes are on the crystal's structure and ground state.", "Another structure of this formula, one from Alexandria in space group P2_1/m, lies 16 meV per atom below the crystal."]}, "run_times": {"this_property": ["r²SCAN single point (4 atoms, 240 k-points, spin-polarised, light settings): 8 s on 4 vCPUs (AMD EPYC).", "r²SCAN single point with exchange couplings (4 atoms, 1,944 k-points, spin-polarised): 9.3 min on 8 vCPUs (Intel Xeon).", "UppASD, classical Heisenberg Monte Carlo temperature scan with the model's ground state (2 spins and 1,936 couplings per cell, supercells of some thousands of spins): 9.9 min on 4 vCPUs (AMD EPYC).", "Together these used 1.9 vCPU-hours."]}}